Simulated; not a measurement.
{"molecule": "FeF2(CO)4", "what": "How tetracarbonyldifluoroiron ionises, takes up an electron and breaks into ions, in the gas", "formula": "C4F2FeO4", "ligands": {"CO": "carbonyl"}, "about": "Each species is calculated as one molecule in vacuum, in its lowest form found. Molecules are chosen to fill series, and some have never been made.", "series": ["The ions of Fe(CO)4X2, in the gas", "The ions of FeFₙ(CO)4, in the gas", "The ions of FeF2(CO)ₙ, in the gas", "Ions by the loss of X from Fe(CO)4X2, in the gas", "Ions by the loss of F from FeF2(CO)ₙ, in the gas", "Ions by the loss of CO from Fe(CO)4X2, in the gas", "Ions by the loss of CO from FeFₙ(CO)4, in the gas", "Ions by the loss of CO from FeF2(CO)ₙ, in the gas"], "method": {"program": "PySCF 2.15.1, with density fitting. Our own code converges most of its orbitals, by direct minimisation, moves the atoms, and does some of its sums in a faster order.", "structures": "Relaxed in ωB97X-D3(BJ) and def2-TZVP (def2-SVP on C and H past 12 atoms), with core potentials beyond Kr, and with diffuse s and p functions for an anion. Differences of its forces gave the harmonic vibrations. Hirshfeld's charges and spins rest on spherical, spin-restricted Hartree–Fock atoms in their ground configurations, with fractional fillings.", "search": "A neutral's shapes, conformers and spins were searched with the learned potential OrbMol-v2, and then with DFT. Each ion was relaxed in its likely spins, first in def2-SVP, from the neutral's structure, from forms that the potential proposed and, with up to 8 atoms, from stretched and bent ones. It's the lowest form that any start reached, even if its bonds changed. Other isomers weren't searched for, and may lie lower.", "energies": "Differences of single points on those structures, with all electrons and scalar relativity (X2C), in x2c-TZVPPall with diffuse s, p and d functions (on H, x2c-TZVPall with a diffuse s). Each electronic state is the lowest found in ωB97X-D3(BJ), and the other methods start from it. Open shells are unrestricted, and so is a singlet where that was found to lower it. The main method is ωB97M-V, whose VV10 term is added after convergence, and B2GP-PLYP is a double hybrid. Each species has the spin that is lowest in ωB97M-V, unless all three other functionals put another lower. PBE0, and r²SCAN more so, tend to spread a hole or an extra electron too widely, which makes such ions too stable. An anion counts only if it holds its electron, in ωB97M-V and at its own structure, since the energy of one that doesn't depends on the basis.", "shared_terms": "Every method's value includes the same spin–orbit shift, from two-component X2C with Boettger's screening, in a split-valence basis, with 30% exact and 70% non-collinear Slater exchange, whose spin part is scaled where a transition metal's spin would otherwise change. In tests that scaling itself lowered a state by up to 0.14 eV (2% of an ionisation energy), and which states had it isn't recorded. The shift can also miss much of a degenerate level's lowering, which matters most in small radicals of heavy metals. Adiabatic values and thresholds are for 0 K, with the same unscaled zero-point energies. Vertical ones have none. An affinity is positive where the anion lies below the neutral.", "neutrals_whose_search_was_refined_in_PBE0-D3(BJ)_in_dft": ["CO"]}, "checks_against_measurements": ["On 24 measured vertical ionisation energies of transition metals' compounds (d⁰ and d¹⁰ halides and oxides, metallocenes and two carbonyls), ωB97M-V is off by a mean of 0.22 eV (2.3%), which passes the limit of 5% that was set beforehand, as do its trends. It had no case like this one, so this counts as unchecked.", "On 23 measured adiabatic ionisation energies of transition metals' compounds (small oxides, carbonyls, Cp compounds and three monofluorides), ωB97M-V is off by a mean of 0.22 eV (2.9%), which passes the limit of 5% that was set beforehand, as do its trends. It had no case like this one, so this counts as unchecked.", "On 36 measured adiabatic electron affinities of transition metals' compounds (mostly oxides and carbonyls, with only two halides), ωB97M-V is off by a mean of 0.20 eV (9.8%), which passes the limit of 12% that was set beforehand, as do its trends. It had no case like this one, so this counts as unchecked.", "On 14 measured vertical detachment energies (two thirds of them of metal halides' closed-shell anions), ωB97M-V is off by a mean of 0.13 eV (2.7%), but that is too few to judge. It gave no value for 1 more. Its mean signed error is -2.0%, and its largest is 0.22 eV. Its differences between related molecules are 17% off, and 5 of the 5 that are clearly not zero have the right sign. The other methods' mean errors are PBE0-D3(BJ) 11.1% on 14, r²SCAN-D4 15.0% on 14, B2GP-PLYP-D3(BJ) 5.4% on 14, CCSD(T) 1.2% on 14.", "On 16 measured thresholds of dissociative ionisation (of halomethanes, three hydrides and three carbonyls), ωB97M-V is off by a mean of 0.25 eV (2.1%), which passes the limit of 3% that was set beforehand, as do its trends. It had no case like this one, so this counts as unchecked.", "Vertical affinities and the other thresholds have no check of their own."], "check_of_the_search": "120 of these molecules, of up to 25 atoms, were drawn at random and calculated again from other starts, with twice the search. Of 63 main-group ones, 59 kept their ionisation energies and adiabatic affinity within 0.05 eV (about 0.5% of an ionisation energy), and in 1 a value changed by over 0.2 eV or only one search found the ion. Of 57 with a transition metal, 54 kept their ionisation energies and adiabatic affinity within 0.05 eV (about 0.5% of an ionisation energy), and in none a value changed by over 0.2 eV or only one search found the ion.", "check_in_a_second_code": "Psi4 1.11 repeated ωB97M-V's single points for 56 small molecules drawn at random, from its own first guess and with no search for the electronic state. Of 99 adiabatic ionisation energies and affinities, 88 agree within 0.02 eV (about 0.2% of an ionisation energy, or 1% of an affinity), and 9 differ by over 0.1 eV. In 8 of those Psi4's total energies are the higher, as they would be if it stopped in a higher state. The median difference is 0.3 meV. ", "doubts": ["Some of these results are doubtful; see the notes after them."], "ionisation": {"vertical_ionisation_energy": {"eV": {"ωB97M-V": 9.48, "PBE0-D3(BJ)": 9.34, "r²SCAN-D4": 9.32, "B2GP-PLYP-D3(BJ)": 9.54}, "agreement": "They agree on its sign, and span 0.22 eV (2% of ωB97M-V's).", "of_which_eV": {"spin–orbit": 0.0}}, "adiabatic_ionisation_energy": {"eV": {"ωB97M-V": 8.35, "PBE0-D3(BJ)": 8.41, "r²SCAN-D4": 9.43, "B2GP-PLYP-D3(BJ)": 8.42}, "agreement": "They agree on its sign, and span 1.08 eV (13% of ωB97M-V's).", "of_which_eV": {"zero-point": -0.15, "spin–orbit": 0.0}}, "the_ion's_relaxation_from_the_neutral's_structure_in_ωB97M-V_eV": -0.99, "the_orbital_that_is_emptied_in_ωB97M-V": {"percent_on": {"Fe 3d": 75, "F 2p": 18}, "rms_radius_Å": 1.2, "without_that_electron_it_is_a": "doublet"}}, "attachment": {"vertical_electron_affinity": {"eV": {"ωB97M-V": 0.8, "PBE0-D3(BJ)": 1.11, "r²SCAN-D4": 1.15, "B2GP-PLYP-D3(BJ)": 1.31}, "agreement": "They agree on its sign, and span 0.51 eV (64% of ωB97M-V's).", "of_which_eV": {"spin–orbit": 0.0}}, "adiabatic_electron_affinity": {"the_ion_is": "rearranged", "eV": {"ωB97M-V": 1.96, "PBE0-D3(BJ)": 2.57, "r²SCAN-D4": 2.62, "B2GP-PLYP-D3(BJ)": 2.69}, "agreement": "They agree on its sign, and span 0.73 eV (37% of ωB97M-V's).", "of_which_eV": {"zero-point": 0.03, "spin–orbit": 0.0}}, "anion's_vertical_detachment_energy": {"the_ion_is": "rearranged", "eV": {"ωB97M-V": 3.26, "PBE0-D3(BJ)": 3.51, "r²SCAN-D4": 3.53, "B2GP-PLYP-D3(BJ)": 3.75}, "agreement": "They agree on its sign, and span 0.49 eV (15% of ωB97M-V's).", "of_which_eV": {"spin–orbit": 0.0}}, "the_ion's_relaxation_from_the_neutral's_structure_in_ωB97M-V_eV": -1.13, "the_extra_electron's_orbital_in_the_relaxed_anion_in_ωB97M-V": {"percent_on": {"Fe 3d": 67, "C 2p": 10, "C 2s": 9, "F 2p": 6, "O 2p": 4}, "rms_radius_Å": 1.3, "without_that_electron_it_is_a": "singlet"}, "notes": ["FeF2(CO)4⁻ has 1 stretched or broken Fe–F bond (2.81 Å) and 1 new F–C contact at a bonding distance (1.43 Å).", "A spectrum is unlikely to show the adiabatic value, since that form is so unlike the neutral, and a barrier may lie between them."]}, "breaking": {"a_threshold_is": "The least energy that an electron has to bring, for two parts at rest in their lowest forms. An ion can appear later than that, since no barrier or rate of breaking is calculated, and attachment happens only at the molecule's resonances, which aren't calculated either. A negative threshold means that the step gives out energy. To break a bond into neutrals or an ion pair, an electron usually has to excite the molecule first, which can take several eV more than the energy given. Only the breaks that are listed were calculated, and another, such as one within a ligand or the loss of H2 or HX, may need less.", "breaks": [{"parts": [{"species": "FeF(CO)4", "name": "tetracarbonylfluoroiron", "spins": {"FeF(CO)4": "doublet", "FeF(CO)4⁺": "quintet", "FeF(CO)4⁻": "singlet"}, "in_ωB97M-V_eV": {"adiabatic ionisation energy": 7.43, "adiabatic electron affinity": 2.04}}, {"species": "F", "name": "fluorine atom", "spins": {"F": "doublet", "F⁺": "triplet", "F⁻": "singlet"}, "in_ωB97M-V_eV": {"adiabatic ionisation energy": 17.43, "adiabatic electron affinity": 3.34}}], "thresholds": [{"bond dissociation energy at 0 K": "FeF2(CO)4 → FeF(CO)4 + F", "eV": {"ωB97M-V": 3.51, "PBE0-D3(BJ)": 3.09, "r²SCAN-D4": 3.3, "B2GP-PLYP-D3(BJ)": 2.47}, "agreement": "They agree on its sign, and span 1.04 eV (30% of ωB97M-V's).", "of_which_eV": {"zero-point": -0.09, "spin–orbit": 0.0}}, {"dissociative ionisation": "e⁻ + FeF2(CO)4 → FeF(CO)4⁺ + F + 2 e⁻", "eV": {"ωB97M-V": 10.94, "PBE0-D3(BJ)": 10.98, "r²SCAN-D4": 12.3, "B2GP-PLYP-D3(BJ)": 11.03}, "agreement": "They agree on its sign, and span 1.36 eV (12% of ωB97M-V's).", "of_which_eV": {"zero-point": -0.22, "spin–orbit": 0.0}, "dissociation_energy_of_FeF2(CO)4⁺_into_these_in_ωB97M-V_eV": 2.59}, {"dissociative ionisation": "e⁻ + FeF2(CO)4 → FeF(CO)4 + F⁺ + 2 e⁻", "eV": {"ωB97M-V": 20.94, "PBE0-D3(BJ)": 20.52, "r²SCAN-D4": 20.82, "B2GP-PLYP-D3(BJ)": 19.84}, "agreement": "They agree on its sign, and span 1.10 eV (5% of ωB97M-V's).", "of_which_eV": {"zero-point": -0.09, "spin–orbit": 0.0}, "dissociation_energy_of_FeF2(CO)4⁺_into_these_in_ωB97M-V_eV": 12.59}, {"dissociative attachment": "e⁻ + FeF2(CO)4 → FeF(CO)4⁻ + F", "eV": {"ωB97M-V": 1.46, "PBE0-D3(BJ)": 0.81, "r²SCAN-D4": 0.63, "B2GP-PLYP-D3(BJ)": -1.06}, "agreement": "They disagree on its sign, and span 2.52 eV (173% of ωB97M-V's).", "of_which_eV": {"zero-point": -0.08, "spin–orbit": 0.0}, "dissociation_energy_of_FeF2(CO)4⁻_into_these_in_ωB97M-V_eV": 3.42}, {"dissociative attachment": "e⁻ + FeF2(CO)4 → FeF(CO)4 + F⁻", "eV": {"ωB97M-V": 0.17, "PBE0-D3(BJ)": -0.13, "r²SCAN-D4": 0.01, "B2GP-PLYP-D3(BJ)": -0.88}, "agreement": "They disagree on its sign, and span 1.05 eV (618% of ωB97M-V's).", "of_which_eV": {"zero-point": -0.09, "spin–orbit": 0.0}, "dissociation_energy_of_FeF2(CO)4⁻_into_these_in_ωB97M-V_eV": 2.13}, {"ion pair": "e⁻ + FeF2(CO)4 → FeF(CO)4⁺ + F⁻ + e⁻", "eV": {"ωB97M-V": 7.6, "PBE0-D3(BJ)": 7.76, "r²SCAN-D4": 9.02, "B2GP-PLYP-D3(BJ)": 7.68}, "agreement": "They agree on its sign, and span 1.42 eV (19% of ωB97M-V's).", "of_which_eV": {"zero-point": -0.22, "spin–orbit": 0.0}}]}, {"parts": [{"species": "FeF2(CO)3", "name": "tricarbonyldifluoroiron", "spins": {"FeF2(CO)3": "quintet", "FeF2(CO)3⁺": "sextet", "FeF2(CO)3⁻": "doublet"}, "in_ωB97M-V_eV": {"adiabatic ionisation energy": 8.86, "adiabatic electron affinity": 1.55}}, {"species": "CO", "name": "carbon monoxide", "spins": {"CO": "singlet", "CO⁺": "doublet"}, "in_ωB97M-V_eV": {"adiabatic ionisation energy": 14.21}, "notes": ["No form of CO⁻ was found that holds its electron and lies less than 1 eV above CO, in ωB97X-D3(BJ) and without zero-point energy."]}], "thresholds": [{"bond dissociation energy at 0 K": "FeF2(CO)4 → FeF2(CO)3 + CO", "eV": {"ωB97M-V": -0.16, "PBE0-D3(BJ)": 0.1, "r²SCAN-D4": 1.25, "B2GP-PLYP-D3(BJ)": 0.05}, "agreement": "They disagree on its sign, and span 1.41 eV (881% of ωB97M-V's).", "of_which_eV": {"zero-point": -0.26, "spin–orbit": 0.0}}, {"dissociative ionisation": "e⁻ + FeF2(CO)4 → FeF2(CO)3⁺ + CO + 2 e⁻", "eV": {"ωB97M-V": 8.7, "PBE0-D3(BJ)": 8.79, "r²SCAN-D4": 9.81, "B2GP-PLYP-D3(BJ)": 8.8}, "agreement": "They agree on its sign, and span 1.11 eV (13% of ωB97M-V's).", "of_which_eV": {"zero-point": -0.2, "spin–orbit": 0.0}, "dissociation_energy_of_FeF2(CO)4⁺_into_these_in_ωB97M-V_eV": 0.35}, {"dissociative ionisation": "e⁻ + FeF2(CO)4 → FeF2(CO)3 + CO⁺ + 2 e⁻", "eV": {"ωB97M-V": 14.05, "PBE0-D3(BJ)": 14.08, "r²SCAN-D4": 15.09, "B2GP-PLYP-D3(BJ)": 14.07}, "agreement": "They agree on its sign, and span 1.04 eV (7% of ωB97M-V's).", "of_which_eV": {"zero-point": -0.25, "spin–orbit": 0.0}, "dissociation_energy_of_FeF2(CO)4⁺_into_these_in_ωB97M-V_eV": 5.7}, {"dissociative attachment": "e⁻ + FeF2(CO)4 → FeF2(CO)3⁻ + CO", "eV": {"ωB97M-V": -1.71, "PBE0-D3(BJ)": -1.97, "r²SCAN-D4": -2.02, "B2GP-PLYP-D3(BJ)": -2.09}, "agreement": "They agree on its sign, and span 0.38 eV (22% of ωB97M-V's).", "of_which_eV": {"zero-point": -0.14, "spin–orbit": 0.0}, "dissociation_energy_of_FeF2(CO)4⁻_into_these_in_ωB97M-V_eV": 0.24}, {"ion pair": "e⁻ + FeF2(CO)4 → FeF2(CO)3⁻ + CO⁺ + e⁻", "eV": {"ωB97M-V": 12.5, "PBE0-D3(BJ)": 12.0, "r²SCAN-D4": 11.82, "B2GP-PLYP-D3(BJ)": 11.94}, "agreement": "They agree on its sign, and span 0.68 eV (5% of ωB97M-V's).", "of_which_eV": {"zero-point": -0.14, "spin–orbit": 0.0}}]}], "notes": ["In ωB97M-V the lowest dissociative ionisation here is e⁻ + FeF2(CO)4 → FeF2(CO)3⁺ + CO + 2 e⁻, at 8.70 eV. It's the lowest in the other methods too.", "In ωB97M-V the lowest dissociative attachment here is e⁻ + FeF2(CO)4 → FeF2(CO)3⁻ + CO, at -1.71 eV. It's the lowest in the other methods too."]}, "structures": [{"species": "FeF2(CO)4", "spin": "singlet", "spins_relaxed": ["singlet", "triplet", "quintet"], "electronic_energies_of_other_low_spins_over_this_one_eV": {"quintet": {"ωB97M-V": -0.15, "PBE0-D3(BJ)": 0.13, "r²SCAN-D4": 1.3, "B2GP-PLYP-D3(BJ)": 0.06}}, "starts_relaxed": {"by the learned potential": 42, "by DFT": 5}, "in_ωB97X-D3(BJ)": {"parts": [{"part": "Fe", "count": 1, "Hirshfeld_charge_e": 0.08}, {"part": "F", "count": 2, "distances_Å": {"Fe–F": 1.88}, "Hirshfeld_charge_e": -0.32}, {"part": "CO", "count": 2, "distances_Å": {"Fe–C": 1.898}, "Hirshfeld_charge_e": 0.16}, {"part": "CO", "count": 2, "distances_Å": {"Fe–C": 1.85}, "Hirshfeld_charge_e": 0.11}], "angles_degrees": {"C–Fe–C": [96, 99, 162], "C–Fe–F": [84, 85, 176], "F–Fe–F": [92]}, "zero_point_energy_eV": 1.042, "atoms_Å": "Fe 0.000 0.000 0.000; F -0.396 0.679 -1.707; F -0.258 1.688 0.787; C -1.887 -0.124 0.156; O -3.006 -0.058 0.194; C 1.737 0.670 -0.367; O 2.695 1.191 -0.630; C 0.225 -1.613 -0.877; O 0.344 -2.562 -1.473; C 0.373 -0.559 1.723; O 0.589 -0.830 2.795"}}, {"species": "FeF2(CO)4⁺", "spin": "sextet", "⟨S²⟩_in_ωB97M-V": 8.76, "spins_relaxed": ["doublet", "quartet", "sextet"], "electronic_energies_of_other_low_spins_over_this_one_eV": {"doublet": {"ωB97M-V": 0.32, "PBE0-D3(BJ)": 0.32, "r²SCAN-D4": -0.43, "B2GP-PLYP-D3(BJ)": 0.57}}, "starts_relaxed": {"by the learned potential": 48, "by DFT": 6}, "in_ωB97X-D3(BJ)": {"parts": [{"part": "Fe", "count": 1, "Hirshfeld_charge_e": 0.57, "Hirshfeld_spin": 4.14}, {"part": "F", "count": 2, "distances_Å": {"Fe–F": 1.756}, "Hirshfeld_charge_e": -0.22, "Hirshfeld_spin": 0.32}, {"part": "CO", "count": 2, "distances_Å": {"Fe–C": 2.329}, "Hirshfeld_charge_e": 0.24, "Hirshfeld_spin": 0.07}, {"part": "CO", "count": 2, "distances_Å": {"Fe–C": 2.44}, "Hirshfeld_charge_e": 0.2, "Hirshfeld_spin": 0.05}], "angles_degrees": {"C–Fe–C": [82, 88, 174], "C–Fe–F": [82, 83, 91, 92, 164], "F–Fe–F": [113]}, "zero_point_energy_eV": 0.896, "atoms_Å": "Fe 0.000 0.000 0.000; F -0.318 0.322 -1.696; F -0.166 1.422 1.016; C -2.219 -0.601 0.377; O -3.314 -0.758 0.508; C 2.282 0.378 -0.292; O 3.337 0.682 -0.484; C 0.373 -2.268 -0.818; O 0.508 -3.244 -1.341; C 0.553 -1.061 2.129; O 0.785 -1.385 3.170"}}, {"species": "FeF2(CO)4⁻", "spin": "doublet", "⟨S²⟩_in_ωB97M-V": 0.77, "spins_relaxed": ["doublet", "quartet"], "starts_relaxed": {"by the learned potential": 32, "by DFT": 4}, "in_ωB97X-D3(BJ)": {"parts": [{"part": "Fe", "count": 1, "Hirshfeld_charge_e": -0.01, "Hirshfeld_spin": 0.96}, {"part": "F", "count": 1, "distances_Å": {"Fe–F": 2.806}, "Hirshfeld_charge_e": -0.17, "Hirshfeld_spin": 0.01}, {"part": "F", "count": 1, "distances_Å": {"Fe–F": 1.908}, "Hirshfeld_charge_e": -0.38, "Hirshfeld_spin": 0.04}, {"part": "CO", "count": 1, "distances_Å": {"Fe–C": 1.825}, "Hirshfeld_charge_e": -0.04, "Hirshfeld_spin": 0.0}, {"part": "CO", "count": 1, "distances_Å": {"Fe–C": 1.973}, "Hirshfeld_charge_e": -0.25, "Hirshfeld_spin": -0.01}, {"part": "CO", "count": 1, "distances_Å": {"Fe–C": 1.776}, "Hirshfeld_charge_e": -0.11, "Hirshfeld_spin": 0.0}, {"part": "CO", "count": 1, "distances_Å": {"Fe–C": 1.852}, "Hirshfeld_charge_e": -0.04, "Hirshfeld_spin": 0.01}], "angles_degrees": {"C–Fe–C": [87, 93, 94, 98, 99, 169], "C–Fe–F": [28, 82, 87, 107, 121, 141, 154], "F–Fe–F": [81]}, "zero_point_energy_eV": 1.012, "atoms_Å": "Fe 0.000 0.000 0.000; F 1.479 1.561 -1.803; F -0.597 1.735 0.523; C -1.701 -0.578 0.318; O -2.772 -0.920 0.519; C 1.675 0.875 -0.568; O 2.770 0.982 -0.114; C 0.356 -1.272 -1.187; O 0.612 -2.096 -1.946; C 0.798 -0.762 1.488; O 1.338 -1.216 2.384"}}], "notes_on_the_results": {"doubts": ["ωB97M-V lies 0.66 eV outside the other functionals' range for e⁻ + FeF2(CO)4 → FeF(CO)4⁻ + F (and over 0.3 eV for the vertical electron affinity, the adiabatic electron affinity and 1 more threshold), so the main value is unsure. In smaller compounds of transition metals where it did so, CCSD(T) usually lay towards the others.", "The double hybrid lies 1.70 eV outside the other functionals' range for e⁻ + FeF2(CO)4 → FeF(CO)4⁻ + F (and over 0.6 eV for 3 more thresholds). Either side may be wrong, as where one determinant describes a species badly.", "The methods disagree on the spin of FeF2(CO)4: the quintet is lower in ωB97M-V, by up to 0.15 eV. The relaxed FeF2(CO)4 is taken as the singlet in every method.", "The methods disagree on the spin of FeF2(CO)4⁺: the doublet is lower in r²SCAN-D4, by up to 0.43 eV. The relaxed FeF2(CO)4⁺ is taken as the sextet in every method.", "In the reference determinant of B2GP-PLYP-D3(BJ), FeF2(CO)4⁻ is a mixture of spins (⟨S²⟩ is 1.05, against 0.75 for a pure doublet), which makes B2GP-PLYP-D3(BJ) less sure.", "The methods disagree on the spin of FeF(CO)4⁺: the singlet is lower in r²SCAN-D4, by up to 0.75 eV. The relaxed FeF(CO)4⁺ is taken as the quintet in every method.", "The methods disagree on the spin of FeF(CO)4⁺: the triplet is lower in r²SCAN-D4, by up to 0.14 eV. The relaxed FeF(CO)4⁺ is taken as the quintet in every method.", "The methods disagree on the spin of FeF2(CO)3⁺: the quartet is lower in PBE0-D3(BJ) and r²SCAN-D4, by up to 0.33 eV. The relaxed FeF2(CO)3⁺ is taken as the sextet in every method.", "The quartet of FeF2(CO)3⁻ lies too close to its doublet to be sure of its spin.", "In the reference determinant of B2GP-PLYP-D3(BJ), FeF2(CO)3⁻ is a mixture of spins (⟨S²⟩ is 1.13, against 0.75 for a pure doublet), which makes B2GP-PLYP-D3(BJ) less sure.", "In the reference determinant of B2GP-PLYP-D3(BJ), FeF2(CO)4⁻ at the neutral's structure is a mixture of spins (⟨S²⟩ is 1.06, against 0.75 for a pure doublet), which makes B2GP-PLYP-D3(BJ) less sure.", "In r²SCAN-D4 the adiabatic ionisation energy is above the vertical one, by up to 0.25 eV in electronic energy, which a method's own lowest structures and states couldn't give. These are single points on ωB97X-D3(BJ)'s, so at least one of the two values is poor there.", "In ωB97M-V FeF2(CO)4 lies above FeF2(CO)3 and CO, so a looser form, perhaps of another spin, is lower."]}, "run_times": ["search over shapes, conformers and spins, with the learned potential OrbMol-v2, 3 runs (9 to 11 atoms): 23 to 43 s each on 4 vCPUs (AMD EPYC, Intel Xeon).", "ωB97X-D3(BJ) relaxations of a neutral species, with its vibrations, and its single points in four functionals and with spin–orbit coupling, and its ions at that structure, its Hartree–Fock orbitals and its dipole in small fields, in PySCF, 3 runs (9 to 11 atoms): 2,302 to 3,246 s each on 8 vCPUs (AMD EPYC).", "search over the ions' shapes, conformers and spins, with the learned potential OrbMol-v2, 3 runs (9 to 11 atoms): 86 to 108 s each on 4 vCPUs (AMD EPYC).", "ωB97X-D3(BJ) relaxations of a cation, with its vibrations, and its single points in four functionals and with spin–orbit coupling, in PySCF, 3 runs (9 to 11 atoms): 1,914 to 4,385 s each on 8 vCPUs (AMD EPYC).", "ωB97X-D3(BJ) relaxations of an anion, with its vibrations, and its single points in four functionals and with spin–orbit coupling, in PySCF, 3 runs (9 to 11 atoms): 2,262 to 6,037 s each on 8 vCPUs (AMD EPYC, Intel Xeon).", "ωB97X-D3(BJ) relaxations of a neutral species, with its vibrations, and its single points in four functionals and with spin–orbit coupling, and its ions at that structure, its Hartree–Fock orbitals and its dipole in small fields, in PySCF, 2 runs (1 to 2 atoms): 14 to 21 s each on 4 vCPUs (AMD EPYC).", "ωB97X-D3(BJ) relaxations of a cation, with its vibrations, and its single points in four functionals and with spin–orbit coupling, in PySCF, 2 runs (1 to 2 atoms): 10 to 26 s each on 4 vCPUs (AMD EPYC).", "ωB97X-D3(BJ) relaxations of an anion, with its vibrations, and its single points in four functionals and with spin–orbit coupling, in PySCF (1 atoms): 13 s on 4 vCPUs (AMD EPYC).", "ωB97X-D3(BJ) relaxations of an anion, in PySCF (2 atoms): 14 s on 4 vCPUs (AMD EPYC)."]}